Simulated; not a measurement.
{"formula": "Ba2Au5Sn3", "space_group": "Ibam", "property": "plasma frequency and Fermi velocity", "method": {"name": "r²SCAN", "program": "The DFT code and BoltzTraP2 26.3.1", "known_error": "In our tests on 28 metals, its plasma frequencies missed the measured ones by 13% in the median and were mostly too high, most of all in the magnets Fe and FeSn, at 1.7 and 2.6 times the measured."}, "notes": ["BoltzTraP2 interpolated the bands from 4017 irreducible k-points. The sums over the Fermi surface are at 300 K, without spin–orbit coupling. The plasma frequency is Drude's, unscreened. All electrons are taken to have one mean free path λ, which isn't calculated. Correlations that make electrons heavier are left out."], "values": {"plasma_frequency_eV": 3.05, "rms_fermi_velocity_1e5_m_per_s": 4.6, "resistivity_times_mean_free_path_1e-16_ohm_m2": 26.4, "lowest_plasma_frequency_eV": 2.55, "highest_plasma_frequency_eV": 3.38, "resistivity_times_mean_free_path_along_best_axis_1e-16_ohm_m2": 20.4, "resistivity_times_mean_free_path_along_worst_axis_1e-16_ohm_m2": 35.4}, "structure": {"cell": {"a": 11.191, "b": 13.341, "c": 6.909}, "sites": [["Ba", "8j", 0.2343, 0.1287, 0], ["Au", "4a", 0, 0, 0.25], ["Au", "8g", 0, 0.2685, 0.25], ["Au", "8j", 0.147, 0.3893, 0], ["Sn", "4b", 0.5, 0, 0.25], ["Sn", "8j", 0.1121, 0.8664, 0]], "relaxed_in": "r²SCAN", "starting_structure": "a calculated one from the Alexandria database"}, "ground_state": {"method": "r²SCAN", "program": "dft", "energy_above_hull_meV_per_atom": 12, "magnetic_order": "none"}, "notes_on_the_results": {"notes": ["The plasma frequency is 3.38 eV along c, 3.16 along b and 2.55 along a, with a root mean square of 3.05. On their own k-mesh, these sums have 0.43 states per eV and atom at the Fermi level.", "The resistivity times λ is 20.4 × 10⁻¹⁶ Ω m² along c, 27.5 along b and 35.4 along a, with a harmonic mean of 26.4."]}, "run_times": {"this_property": ["r²SCAN single point with band energies, 17 runs (20 atoms, 96 k-points): from 38 s (bands at 38 k-points) to 5.3 min (bands at 704 k-points) on 16 vCPUs, summing to 25 min.", "BoltzTraP2, band interpolation and Boltzmann transport, 5 runs (20 atoms, 9 bands): from 3 s (38 irreducible k-points) to 12 s (1,408 irreducible k-points) on 4 vCPUs (AMD EPYC), summing to 26 s.", "BoltzTraP2, band interpolation and Boltzmann transport (20 atoms, 9 bands, 4,017 irreducible k-points): 52 s on 32 vCPUs (Intel Xeon).", "Together these used 7.3 vCPU-hours."]}}